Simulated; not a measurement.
{"formula": "SiSe", "space_group": "Cmc2_1", "property": "piezoelectric response", "method": {"name": "r²SCAN+rVV10, from the Berry phases and stresses of strained cells, the Born charges and the vibrations at Γ, at 0 K, with the response to a field in r²SCAN", "program": "dft", "known_error": "In our tests of r²SCAN on three crystals like wurtzite, d₃₃ was 2 to 20% from the measured one, and a soft crystal's coefficients, or those whose electrons' and atoms' parts largely cancel, can be much further off."}, "notes": ["The coefficients are the independent ones of one domain, in Voigt's notation, with x along a and y in the plane of a and b. e is for a held strain, and d for a free crystal."], "caution": "The crystal's structure or ground state is in some doubt; see the notes after the results.", "structure": {"cell": {"a": 3.506, "b": 14.032, "c": 3.967}, "sites": [["Si", "4a", 0, 0.0457, 0], ["Se", "4a", 0, 0.3493, 0.4433]], "relaxed_in": "r²SCAN+rVV10", "starting_structure": "a calculated one from the Alexandria database"}, "values": {"largest_longitudinal_e_C_per_m2": 0.5, "largest_longitudinal_d_pC_per_N": 4.4, "largest_shear_d_pC_per_N": 8.1, "size_of_hydrostatic_d_pC_per_N": 10.5, "largest_longitudinal_g_mV_m_per_N": 32.4, "largest_thickness_coupling_k2_percent": 1.8, "largest_shear_thickness_coupling_k2_percent": 1.1, "largest_clamped_film_e31f_C_per_m2": 0.18, "largest_harvesting_figure_GPa": 0.4, "e_C_per_m2": {"e15": -0.07, "e24": 0.04, "e31": 0.02, "e32": -0.21, "e33": -0.5}, "d_pC_per_N": {"d15": -5.7, "d24": 3.8, "d31": 1.0, "d32": -7.1, "d33": -4.4}, "elastic_constants_GPa": {"C11": 152, "C12": 17.4, "C13": 3.0, "C22": 27.7, "C23": 6.9, "C33": 102, "C44": 9.7, "C55": 13.1, "C66": 20.2}}, "ground_state": {"method": "r²SCAN+rVV10", "program": "dft", "energy_above_hull_meV_per_atom": 47, "magnetic_order": "none"}, "notes_on_the_results": {"notes": ["The longitudinal e is largest in size along c, at −0.50 C/m². Of that, −0.12 comes from the electrons with the atoms held, and −0.38 from the atoms' shifts, to which the vibration at 63 cm⁻¹ (67% Si and 33% Se, by kinetic energy) gives −0.29.", "A plate's most nearly longitudinal thickness vibration has a coupling k² of up to 1.8%, with the plate's normal along c. Along it, the static permittivity with the cell held is 15.0, and the stiffness against stretching is 102 GPa. A shear thickness vibration's k² is up to 1.1%, with the normal along (x, y, z) = (0.72, 0.00, 0.69). Its motion is along (x, y, z) = (−0.26, 0.00, 0.97), with an e of 0.26 C/m² in size and a stiffness at zero field of 53.8 GPa. The static permittivity along that normal is 12.6.", "In a film that its substrate holds in the plane, the transverse coefficient e₃₁,f, which is the charge on its faces for a stretch in the plane, is up to 0.18 C/m² in size, with the film's normal along c. With that normal, e₃₁,f is −0.18 C/m² for a stretch along (x, y, z) = (0.00, 1.00, 0.00), against +0.03 for one across that. Of the −0.18, +0.16 comes from the electrons with the atoms held, and −0.34 from the atoms' shifts, to which the vibration at 168 cm⁻¹ (85% Se and 15% Si, by kinetic energy) gives −0.31. The harvesting figure e₃₁,f²/ε is up to 0.4 GPa, with the normal along (x, y, z) = (0.00, 0.94, 0.33), where e₃₁,f is 0.15 C/m² in size and the film's relative permittivity is 7.0.", "In size, the largest longitudinal d is 4.4 pC/N, along c. The largest voltage coefficient g of a plate with electrodes on its faces, which is d over the free crystal's permittivity, both along its normal, is 32.4 mV m/N, along c. The largest shear coefficient of any cut is 8.1 pC/N in size, with the field along c, and the shear in the plane normal to the field. The hydrostatic coefficient, which is the polarisation that an equal pressure on all sides gives, is 10.5 pC/N in size. For a field along the polar axis, in whichever sense gives the larger result, the least of the three principal strain coefficients is −1.0 pC/N.", "The remaining notes are on the crystal's structure and ground state.", "At its size, the gap in r²SCAN+rVV10 is typically 20 to 40% too narrow, by our tests, and can be under half the real one."]}, "run_times": {"this_property": ["r²SCAN+rVV10 finite-difference Γ-point phonons with their ground state (4 atoms, 450 k-points): 99 s on 16 vCPUs (Intel Xeon).", "r²SCAN DFPT permittivity and Born charges with their ground state (4 atoms, 450 k-points, 1,440-point k-mesh for the density and further k-points of its own for the field's response): 44 s on 4 vCPUs (AMD EPYC).", "r²SCAN+rVV10 single point with Berry-phase polarisation, 2 runs (4 atoms, 2,028 k-points): 16 to 46 s each on 16 vCPUs (AMD EPYC).", "r²SCAN+rVV10 single point with Berry-phase polarisation, 5 runs (4 atoms, 2,028 k-points): 77 s to 2.8 min each on 4 vCPUs, summing to 9.9 min.", "Together these used 86 vCPU-minutes."]}}